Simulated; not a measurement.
{"formula": "HfO2", "space_group": "P2_1/c", "property": "an insulator's gap by self-consistent GW, the same whatever the starting functional", "method": {"name": "QSGW, starting from the crystal as relaxed in r²SCAN", "program": "VASP 6.6.1; our DFT code", "as_run": ["QSGW, by VASP on top of our DFT code's G₀W₀, on the structure that r²SCAN relaxed in our DFT code, without spin–orbit coupling or phonons. Starting from HSE06, the levels and orbitals are iterated in both G and the screening."], "by_quantity": ["band gap, least direct gap: QSGW"], "in_general": "Quasiparticle self-consistent GW iterates the levels and orbitals until they reproduce themselves, so it doesn't depend on the starting functional. Its screening lacks the attraction between electrons and holes and is too weak, so its gaps were 0.55 eV wider than measured ones on average over 154 crystals (Großmann and colleagues, 2025). Spin–orbit coupling and phonons, which both narrow gaps, are left out. Our DFT code calculates the first step and VASP the further cycles. Our own scripts extrapolate the first step in plane waves and k-points, add the cycles' change, corrected for their coarse mesh, and interpolate onto denser bands."}, "notes": ["QSGW, by VASP on top of our DFT code's G₀W₀, on the structure that r²SCAN relaxed in our DFT code, without spin–orbit coupling or phonons. Starting from HSE06, the levels and orbitals are iterated in both G and the screening."], "values": {"band_gap_by_QSGW_in_eV": 7.41, "least_direct_gap_by_QSGW_in_eV": 7.49}, "structure": {"cell": {"a": 5.114, "b": 5.181, "c": 5.296, "beta": 99.49}, "sites": [["Hf", "4e", 0.2238, 0.0419, 0.2919], ["O", "4e", 0.0521, 0.7424, 0.5214], ["O", "4e", 0.4302, 0.1665, 0.6558]], "relaxed_in": "r²SCAN", "starting_structure": "a measured one from the Crystallography Open Database"}, "notes_on_the_results": {"notes": ["Band gap by QSGW: 7.41 eV, indirect, from Γ to the zone-boundary point k = (0.5, 0, 0). The least direct gap is 7.49 eV, at the zone-boundary point k = (0.5, 0, 0). Other k-points, in another valley or along a flat band, lie so near an edge in energy that whether the gap is direct is too close to tell. Here k is in the reciprocal axes of the conventional cell.", "Between the two edge states HSE06 gives a gap of 5.68 eV, one step of GW from it gives 6.60 and QSGW gives 7.41."], "on_the_method": {"caveats": ["The numerical error is about ±0.13 eV, its largest part from the first step's extrapolations."], "uncertainty_of_the_calculation": {"band gap": "0.13 eV"}}}, "run_times": {"this_calculation": ["Our DFT code, G₀W₀@HSE06 quasiparticle energies with their ground state, 2 runs (12 atoms, 390 bands, 100 eV screening cutoff): 8.9 min (3×3×3 k-mesh) and 41 min (54 k-points) on 16 vCPUs (Intel Xeon).", "Our DFT code, G₀W₀@r²SCAN quasiparticle energies with their ground state, 4 runs (12 atoms, 4 k-points): from 44 s (390 bands, 100 eV screening cutoff) to 15 min (1,394 bands, 260 eV screening cutoff) on 4 vCPUs (Intel Xeon), summing to 22 min.", "Our DFT code, r²SCAN single point with band energies, 2 runs (12 atoms, 72 k-points): 9 s (bands at 2 k-points) and 11 s (bands at 18 k-points) on 4 vCPUs (Intel Xeon)."]}}